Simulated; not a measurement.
{"material": "amorphous SiO₂/largely crystalline HfO₂ with an oxide layer of 75% Tc and 25% Te", "family": "dipole layers between amorphous silica and largely crystalline hafnia", "design": {"dopant": "Te", "codopant": "Tc", "share": 75}, "added_cations_1e14_per_cm2": {"Tc": 5.44, "Te": 1.81}, "method": "Learned potentials made this structure. NEP89 quenched the two films, and PET-MAD relaxed them, and then, with every mass set to 25 u, melted the middle of the stack at 5000 K, held it at 3200 K for 4.5 ps, cooled it to 1400 K in 9 ps and then to 100 K, and relaxed it. r²SCAN at 500 eV (PAW, Γ point, dipole correction) then relaxed it for up to 12 steps, towards 0.12 eV/Å. Atoms tagged 0 stayed where the potentials put them, and those tagged 2 moved as one body. The undoped stacks' and crystalline oxides' values were calculated beforehand in the DFT code, with the same PAW files. A threshold shift is the vacuum step of a blank, which is the same stack with a layer of HfO₂, less this stack's. In trials with Tc alone, no chain of bonds joined the silica to the hafnia in 8 of 11 cells. The shift of such a cell is that of two separate faces with the oxide between them, and not of a bonded gate stack.", "check_against_measurements": "This method missed its check: for six elements, differences between mean shifts were 0.32 V off, where 0.25 was allowed and predicting no change gives 0.44. That supports a large change's direction, and not its size. The other quantities are unchecked. No measured shift was compared for Tc. No measured shift was compared for Te.", "limits": "There is no silicon channel, gate metal or fixed charge, and the layer was put at the interface by hand. The potentials have no explicit long-range electrostatics. PET-MAD's energies favour large dipoles more than r²SCAN's do, so it probably exaggerates differences between layers. The slab's free faces can set its gap. The melt's height is fixed by an assumed volume for each oxide, which the added thickness mostly repeats.", "note": "This is one small glass. Its step scatters from glass to glass by 0.6 to 1.2 V, depending on the layer, so only the mean of many is a prediction. A state's shares are as the DFT code divides it among the atoms, and another division would give other shares.", "zero_of_the_shifts": "The blank only adds HfO₂ to HfO₂, which should shift nothing, yet its vacuum step lies 0.26 ± 0.05 V from that of the stack with no layer, for an unknown cause. So the zero of these shifts is unsure by about that much, and those from the blank were mostly more negative than the measured ones.", "r2SCAN": {"vacuum_step_hafnia_less_silica_eV": -0.898, "slab_gap_eV": 1.36, "highest_filled_state_shares": {"O": 0.95, "Si": 0.0, "Hf": 0.05, "Tc": 0.0, "Te": 0.0}, "lowest_empty_state_shares": {"O": 0.46, "Si": 0.0, "Hf": 0.04, "Tc": 0.5, "Te": 0.0}, "threshold_shift_V": -0.491, "largest_force_left_eV_per_angstrom": 1.563, "dopants": {"Tc": {"effective_coordination_number": 4.04, "oxygen_bond_angstrom": 1.727, "share_of_its_oxygens_on_Si": 0.0, "share_of_its_oxygens_on_Hf": 0.48}, "Te": {"effective_coordination_number": 2.83, "oxygen_bond_angstrom": 1.883, "share_of_its_oxygens_on_Si": 0.33, "share_of_its_oxygens_on_Hf": 0.33}}, "Si_O_Si_bridges": 47, "oxygens_on_one_Si": 2, "O_O_bonds": 0}, "structure_from_the_learned_potentials": {"cell_angstrom": [10.5, 10.5, 32.0], "elements": "O O O Si O O Si Si O O O O O O Si O O Si Si O O O Si O O Si Si Si Si O O O Si Si O O O O O O O O O Si O Si O O O O O O Si Si Si O Si O Si O Si O O Si O Si Si O O O O O O O Hf O O O Hf O O O Hf O O O O Hf Hf Hf O Hf Hf Hf O Hf Hf O Hf O Hf Hf O O O Hf Hf O O O O O Hf O O O Hf O O O Hf Hf O Hf O Hf Hf O O O O O O O O O Hf O O O O O O O O Tc Tc Te O Tc O O O Te O Tc O O O Tc O O Tc O O O O O O O O O O O O O O", "tags": "001010111011001110000110000011110101011110001100110011000111111100001100212122211211121222112121112111212212211112122212222121111112221122221212111111111111111111111111111111111", "positions_angstrom": [[1.993, 1.491, 8.958], [4.124, 2.274, 7.561], [2.046, 9.05, 12.424], [9.264, 4.665, 6.037], [8.648, 8.744, 9.933], [5.684, 2.677, 5.53], [4.799, 10.027, 9.606], [3.752, 4.112, 11.228], [8.231, 0.726, 10.493], [8.797, 4.752, 7.592], [7.502, 8.234, 12.21], [0.901, 5.743, 9.774], [2.145, 7.383, 8.022], [10.11, 0.345, 8.714], [6.486, 5.35, 10.621], [10.008, 9.096, 12.36], [3.495, 3.656, 9.715], [0.971, 0.713, 7.951], [4.201, 2.12, 5.956], [4.209, 0.537, 5.594], [8.827, 8.846, 6.047], [5.05, 5.088, 11.31], [8.719, 10.249, 9.298], [0.707, 1.694, 6.668], [6.186, 9.282, 6.026], [2.077, 8.446, 6.789], [9.853, 7.606, 6.357], [4.667, 9.713, 6.414], [4.776, 1.424, 11.745], [4.503, 8.126, 12.819], [7.714, 4.898, 11.597], [6.577, 4.534, 9.222], [0.854, 7.152, 8.986], [8.917, 3.812, 11.366], [7.365, 2.613, 7.661], [2.467, 4.902, 11.783], [4.688, 10.034, 8.003], [3.686, 9.167, 10.429], [0.732, 6.771, 12.229], [0.845, 8.308, 10.144], [4.122, 0.197, 12.556], [10.065, 7.369, 7.983], [2.804, 2.816, 5.383], [7.881, 3.848, 8.578], [4.698, 1.064, 10.148], [7.854, 1.211, 11.998], [1.689, 9.894, 7.393], [1.978, 3.761, 7.66], [10.366, 4.37, 11.756], [6.666, 6.878, 10.172], [3.549, 8.567, 6.113], [7.71, 10.076, 8.05], [3.598, 9.242, 12.068], [1.0, 5.432, 11.377], [2.926, 2.761, 8.528], [8.186, 3.61, 5.364], [1.425, 3.113, 6.274], [6.177, 9.42, 10.182], [8.577, 9.068, 13.103], [8.112, 0.115, 13.144], [7.243, 8.299, 10.623], [8.729, 2.526, 12.306], [6.317, 1.67, 12.105], [0.771, 8.325, 11.771], [9.304, 6.249, 5.62], [7.235, 2.443, 6.038], [7.643, 9.903, 6.439], [7.726, 0.898, 5.748], [8.855, 3.403, 9.794], [6.281, 9.5, 16.728], [0.268, 4.088, 5.704], [0.856, 7.983, 5.805], [8.278, 4.768, 26.583], [9.368, 8.188, 23.006], [1.734, 3.015, 26.208], [4.039, 3.06, 21.051], [8.276, 1.269, 26.579], [0.262, 10.017, 24.822], [9.649, 8.266, 25.109], [4.067, 1.268, 22.948], [6.07, 3.576, 16.662], [0.26, 3.018, 24.82], [5.437, 8.25, 21.0], [9.593, 10.017, 21.248], [0.343, 3.18, 16.738], [2.985, 10.023, 24.624], [4.13, 8.258, 22.942], [1.735, 10.016, 26.21], [1.735, 6.515, 26.203], [6.985, 6.516, 26.211], [2.882, 7.284, 18.049], [2.722, 3.015, 22.484], [4.401, 8.268, 25.106], [2.913, 9.957, 22.535], [3.029, 8.268, 26.576], [7.967, 10.026, 22.479], [7.908, 6.518, 22.497], [9.286, 6.546, 21.008], [6.981, 3.016, 26.208], [1.282, 6.493, 20.954], [7.888, 3.024, 22.529], [0.107, 4.854, 21.272], [0.586, 1.267, 26.636], [6.791, 4.762, 22.855], [3.029, 4.766, 26.574], [9.648, 1.266, 25.108], [4.78, 7.994, 17.244], [5.838, 8.27, 26.636], [5.511, 3.015, 24.818], [8.632, 2.524, 18.2], [9.397, 1.356, 22.918], [0.109, 7.025, 18.314], [5.402, 1.281, 21.211], [2.987, 6.518, 24.62], [8.884, 10.471, 16.33], [5.513, 6.518, 24.821], [4.396, 1.266, 25.108], [0.588, 4.769, 26.633], [3.925, 1.752, 16.539], [8.236, 10.017, 24.625], [6.984, 10.016, 26.208], [9.647, 4.767, 25.109], [8.279, 8.266, 26.581], [5.362, 4.775, 21.376], [0.588, 8.264, 26.634], [2.734, 6.543, 22.448], [0.021, 8.162, 21.297], [10.38, 4.494, 19.176], [6.876, 8.279, 22.605], [1.148, 3.009, 21.116], [9.36, 4.751, 22.921], [8.235, 6.516, 24.625], [0.263, 6.516, 24.814], [5.836, 4.766, 26.633], [6.524, 3.072, 20.964], [3.719, 4.833, 15.78], [4.4, 4.766, 25.104], [5.835, 1.266, 26.634], [2.982, 3.012, 24.621], [3.027, 1.268, 26.584], [4.104, 4.756, 22.99], [8.233, 3.02, 24.624], [1.626, 4.776, 22.704], [5.515, 10.018, 24.815], [9.262, 2.938, 21.013], [7.976, 9.332, 17.142], [9.646, 3.783, 17.746], [4.169, 6.914, 14.343], [3.987, 2.782, 12.102], [3.81, 0.991, 18.037], [8.39, 7.59, 16.932], [2.412, 1.467, 18.824], [3.903, 3.749, 18.397], [8.836, 6.527, 15.262], [8.231, 9.612, 18.769], [10.479, 1.497, 21.188], [6.554, 6.4, 20.945], [8.682, 4.967, 16.894], [1.011, 9.154, 16.944], [4.742, 4.5, 17.124], [4.078, 6.47, 21.005], [1.594, 8.4, 22.537], [1.36, 8.136, 18.223], [5.323, 6.027, 17.772], [5.721, 7.122, 15.391], [3.66, 9.778, 17.707], [5.214, 1.281, 19.051], [0.12, 6.489, 15.319], [6.6, 10.105, 20.953], [1.247, 9.05, 19.734], [5.472, 8.28, 19.051], [4.071, 10.024, 20.958], [0.051, 1.038, 19.617], [3.347, 8.056, 15.551], [6.828, 1.284, 22.769], [1.501, 0.945, 22.214], [8.622, 8.4, 14.547]]}, "structure_after_r2SCAN": {"cell_angstrom": [10.5, 10.5, 32.0], "elements": "O O O Si O O Si Si O O O O O O Si O O Si Si O O O Si O O Si Si Si Si O O O Si Si O O O O O O O O O Si O Si O O O O O O Si Si Si O Si O Si O Si O O Si O Si Si O O O O O O O Hf O O O Hf O O O Hf O O O O Hf Hf Hf O Hf Hf Hf O Hf Hf O Hf O Hf Hf O O O Hf Hf O O O O O Hf O O O Hf O O O Hf Hf O Hf O Hf Hf O O O O O O O O O Hf O O O O O O O O Tc Tc Te O Tc O O O Te O Tc O O O Tc O O Tc O O O O O O O O O O O O O O", "tags": "001010111011001110000110000011110101011110001100110011000111111100001100212122211211121222112121112111212212211112122212222121111112221122221212111111111111111111111111111111111", "positions_angstrom": [[1.993, 1.491, 8.958], [4.124, 2.274, 7.561], [1.968, 9.228, 12.369], [9.264, 4.665, 6.037], [8.63, 8.748, 9.948], [5.684, 2.677, 5.53], [4.784, 10.024, 9.604], [3.751, 4.084, 11.232], [8.248, 0.739, 10.487], [8.797, 4.752, 7.592], [7.429, 8.264, 12.23], [0.921, 5.754, 9.787], [2.145, 7.383, 8.022], [10.11, 0.345, 8.714], [6.468, 5.353, 10.614], [9.945, 9.01, 12.371], [3.501, 3.651, 9.714], [0.971, 0.713, 7.951], [4.201, 2.12, 5.956], [4.209, 0.537, 5.594], [8.827, 8.846, 6.047], [5.038, 5.072, 11.307], [8.718, 10.25, 9.299], [0.707, 1.694, 6.668], [6.186, 9.282, 6.026], [2.077, 8.446, 6.789], [9.853, 7.606, 6.357], [4.667, 9.713, 6.414], [4.795, 1.407, 11.742], [4.296, 8.053, 12.84], [7.69, 4.914, 11.6], [6.576, 4.541, 9.217], [0.854, 7.152, 8.986], [8.912, 3.85, 11.371], [7.365, 2.613, 7.661], [2.459, 4.847, 11.798], [4.688, 10.034, 8.003], [3.681, 9.153, 10.431], [0.88, 6.814, 12.236], [0.816, 8.32, 10.133], [4.192, 0.158, 12.563], [10.065, 7.369, 7.983], [2.804, 2.816, 5.383], [7.881, 3.848, 8.578], [4.677, 1.055, 10.15], [7.872, 1.235, 11.985], [1.689, 9.894, 7.393], [1.978, 3.761, 7.66], [10.332, 4.462, 11.774], [6.638, 6.888, 10.188], [3.549, 8.567, 6.113], [7.71, 10.076, 8.05], [3.54, 9.259, 12.064], [1.026, 5.455, 11.392], [2.926, 2.761, 8.528], [8.186, 3.61, 5.364], [1.425, 3.113, 6.274], [6.167, 9.432, 10.178], [8.524, 9.08, 13.118], [8.128, 0.144, 13.132], [7.22, 8.309, 10.632], [8.739, 2.554, 12.3], [6.333, 1.685, 12.068], [0.76, 8.356, 11.761], [9.304, 6.249, 5.62], [7.235, 2.443, 6.038], [7.643, 9.903, 6.439], [7.726, 0.898, 5.748], [8.853, 3.426, 9.802], [6.215, 9.601, 16.817], [0.268, 4.088, 5.704], [0.856, 7.983, 5.805], [7.854, 4.428, 26.723], [8.975, 7.938, 23.103], [1.31, 2.675, 26.347], [3.628, 2.667, 21.171], [7.852, 0.928, 26.719], [-0.162, 9.676, 24.962], [9.224, 7.925, 25.248], [3.584, 0.938, 23.092], [6.323, 3.658, 16.996], [-0.164, 2.677, 24.96], [5.098, 7.937, 21.09], [9.207, 9.747, 21.274], [0.438, 3.43, 16.781], [2.561, 9.683, 24.764], [3.749, 7.93, 23.096], [1.31, 9.676, 26.349], [1.31, 6.174, 26.343], [6.561, 6.175, 26.351], [2.884, 7.366, 18.169], [2.386, 2.766, 22.658], [3.976, 7.928, 25.245], [2.546, 9.596, 22.682], [2.604, 7.928, 26.715], [7.58, 9.707, 22.645], [7.493, 6.162, 22.592], [8.954, 6.205, 21.172], [6.557, 2.675, 26.348], [0.948, 6.176, 21.087], [7.494, 2.652, 22.671], [-0.204, 4.542, 21.449], [0.162, 0.926, 26.775], [6.408, 4.43, 22.874], [2.605, 4.425, 26.713], [9.224, 0.926, 25.248], [4.695, 8.144, 17.262], [5.413, 7.929, 26.776], [5.086, 2.674, 24.957], [8.687, 2.357, 17.888], [8.95, 0.971, 23.103], [0.267, 6.422, 18.054], [5.01, 0.932, 21.42], [2.563, 6.177, 24.759], [8.719, 10.657, 16.21], [5.089, 6.177, 24.961], [3.972, 0.925, 25.248], [0.163, 4.428, 26.773], [4.243, 2.082, 16.82], [7.812, 9.676, 24.764], [6.56, 9.676, 26.347], [9.222, 4.426, 25.248], [7.855, 7.926, 26.721], [4.985, 4.431, 21.305], [0.164, 7.923, 26.774], [2.412, 6.235, 22.578], [-0.318, 7.807, 21.434], [10.201, 4.105, 19.432], [6.474, 7.931, 22.719], [0.613, 2.577, 21.584], [8.96, 4.323, 23.0], [7.811, 6.176, 24.765], [-0.161, 6.175, 24.954], [5.412, 4.426, 26.772], [6.167, 2.666, 21.118], [3.808, 4.749, 16.475], [3.975, 4.426, 25.243], [5.41, 0.925, 26.774], [2.558, 2.671, 24.76], [2.603, 0.927, 26.723], [3.725, 4.425, 23.046], [7.808, 2.679, 24.763], [1.265, 4.512, 22.866], [5.091, 9.677, 24.955], [8.782, 2.251, 20.99], [7.93, 9.561, 17.18], [9.638, 3.735, 17.787], [4.189, 6.871, 14.378], [3.991, 2.753, 12.102], [3.719, 1.035, 18.038], [8.476, 7.84, 17.077], [2.266, 1.609, 18.657], [4.664, 4.214, 19.239], [8.655, 6.666, 15.401], [8.19, 10.027, 18.756], [10.041, 0.984, 21.222], [6.214, 6.1, 20.974], [8.654, 4.993, 17.126], [0.786, 8.897, 17.018], [5.107, 4.654, 17.563], [3.736, 6.223, 21.113], [1.216, 8.042, 22.684], [1.19, 7.813, 18.223], [5.746, 6.262, 17.65], [5.697, 7.417, 15.311], [3.533, 9.912, 17.39], [4.944, 1.009, 19.26], [-0.091, 6.473, 15.201], [6.28, 9.81, 21.106], [0.752, 8.583, 19.758], [5.189, 8.245, 19.131], [3.719, 9.68, 21.111], [0.002, 0.774, 19.644], [3.221, 7.8, 15.617], [6.372, 0.94, 22.993], [0.969, 0.307, 22.175], [8.519, 8.47, 14.593]]}, "run_times": ["melt and quench of 2 cells with the learned potential PET-MAD, 64 runs (177 atoms): 2,347 to 5,969 s each on 4 vCPUs (AMD EPYC, Intel Xeon).", "r²SCAN relaxation, 125 runs (177 atoms): 145 to 1,381 s each on 16 vCPUs (AMD EPYC, Intel Xeon).", "HSE06 single point, 3 runs (177 atoms): 746 to 1,164 s each on 16 vCPUs (AMD EPYC)."]}